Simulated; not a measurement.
{"material": "HfO2 with Sr on 6.25% of the cation sites and compensating vacancies on 3.12% of the O sites, as a (001) film at 0% biaxial strain", "wanted": "its permittivity, stiffness and piezoelectric constants", "series": ["HfO2 with n Sr on cation sites and n anion vacancies, in a cell of 32 formula units, as a (001) film at 0% strain: the number n changes", "Fluorite oxides with 2 Sr on cation sites and 2 anion vacancies, in a cell of 32 formula units, as a (001) film at 0% strain: the host changes", "HfO2 with 2 X on cation sites and 2 anion vacancies, in a cell of 32 formula units, as a (001) film at 0% strain: the element X changes", "HfO2 with 2 Sr on cation sites and 2 anion vacancies, in a cell of 32 formula units, as a (001) film: the strain changes"], "method": "Plane-wave PAW DFT in our DFT code, at 0 K, in a neutral periodic cell of 32 formula units, Hf30Sr2O62, with a smooth cutoff centred at 570 eV (510 in HSE06). Structures were searched with the learned potential PET-MAD, and relaxed on the forces of r²SCAN+rVV10. The cations are in one fixed quasi-random arrangement. Vacancies and guest anions are on the lowest sites that a search of each stress-free phase found. The search for the tetragonal phase leans against forms in which Hf and Zr lose their eighth bond, so such a form can lie lower. The film is a bulk cell with no surfaces, whose plane is held at this strain from the same composition's stress-free polar phase (positive is tensile). It can stretch and shear out of that plane. The other phases are clamped to that plane, each in the lowest of the orientations that fit it best. One that wasn't found may last in an orientation that fits less well. Values in r²SCAN, PBEsol and LDA are each relaxed again in that functional, on its own lattice. Gaps are between the last filled and the first empty level on four k-points that include Γ, after a search for lower electronic states, and HSE06's are on the r²SCAN+rVV10 structures. Optical permittivities and Born charges are by perturbation theory, on k-points that our DFT code refines. The ions' harmonic response, the stiffness and the Berry phases are by finite differences on the k-point (¼, ¼, ¼).", "definitions": "Permittivities are relative and at fixed strain, stiffnesses are at fixed field, and piezoelectric constants are the proper ones. All are those of one domain, with no part from moving walls, hopping defects or a change of phase. Axes 1, 2 and 3 are x, y and z, which lie along or near each cell's a, b and c. In the polar phase a is the long axis, and c points along the polarisation as counted from the fluorite structure. The tetragonal phase has a cell like the fluorite's, and its fourfold axis is that of its largest shift, which is usually a. d33f is along the normal of the film, with the plane across it clamped. A mean is a third of the trace. Stiffnesses are the slopes of the stress in the strained state, and C13 is that of σ3. The effective polar frequency is that at which one vibration with all the Born charges' strength would give the ions' part of the permittivity. The shifts are means along axis 3, for a field or a strain along it, and linearity is tested only there. Coordinations are Hoppe's effective ones.", "known_errors": ["Mean errors of r²SCAN+rVV10 against measurements at room temperature, with marks that were set beforehand: monoclinic and polar fluorites' static permittivity, 17% on 4 values (mark 25%); bulk yttria-stabilised zirconia's static permittivity, 21% on 4 values (mark 20%) and 44% on 1 change with doping, which misses; doped tetragonal and cubic films' static permittivity, 41% on 6 values (mark 25%), which misses; yttria-stabilised zirconia's optical permittivity, 9% on 1 value (mark 10%).", "For HfO2 and its alloys alone, the sizes were off by these amounts: static permittivity −31 to +145% (8 values).", "For ZrO2 and its alloys alone, the sizes were off by these amounts: static permittivity −11 to +27% (6 values); optical permittivity +9% (1 value).", "Laboratories differ by up to about half on these permittivities. Stiffnesses, piezoelectric constants, strained films and uncompensated vacancies weren't checked against measurements.", "Against denser k-meshes, in one or two doped cells, the semilocal permittivities, stiffnesses and e33 moved by 0.2% at most, and the shears' e by under 2%, but the one k-point splits tetragonal HfO2's two equal principal values by up to 6%.", "In 16 polar cells VASP, along our DFT code's patterns of shifts, differed on average by 2.9% in the ions' part of ε33, 3.7% in e33 and 0.6% in C33.", "In 3 doped hafnias, the standard deviation between two or three quasi-random arrangements was 0 to 2% in the monoclinic phase's mean static permittivity, 1 to 5% in the polar one's, 18 to 39% in the tetragonal one's and 7 to 43% in e33.", "In 5 doped zirconias, the standard deviation between two or three quasi-random arrangements was 0 to 1% in the monoclinic phase's mean static permittivity, 1 to 10% in the polar one's, 2 to 7% in the tetragonal one's and 3 to 32% in e33."], "doubts": ["Some of these results are doubtful; see the notes after them."], "phases": {"polar orthorhombic (Pca2₁)": {"mean_static_permittivity": {"r²SCAN+rVV10": 21.2, "r²SCAN": 22.0, "PBEsol": 22.5, "LDA": 21.2}, "static_permittivity_normal_to_the_film": {"r²SCAN+rVV10": 22.5, "r²SCAN": 23.2, "PBEsol": 23.5, "LDA": 22.1}, "static_permittivity_11_22_33": {"r²SCAN+rVV10": [19.5, 21.6, 22.5], "r²SCAN": [20.3, 22.4, 23.2], "PBEsol": [20.7, 23.3, 23.5], "LDA": [19.5, 22.1, 22.1]}, "mean_optical_permittivity": {"r²SCAN+rVV10": 4.62, "r²SCAN": 4.6, "PBEsol": 5.02, "LDA": 5.04}, "e33_C_per_m2": {"r²SCAN+rVV10": -1.39, "r²SCAN": -1.26, "PBEsol": -1.3, "LDA": -1.47}, "e31_C_per_m2": {"r²SCAN+rVV10": -1.34, "r²SCAN": -1.58, "PBEsol": -1.3, "LDA": -1.03}, "e32_C_per_m2": {"r²SCAN+rVV10": -1.65, "r²SCAN": -1.65, "PBEsol": -1.57, "LDA": -1.55}, "e15_C_per_m2": {"r²SCAN+rVV10": -0.29, "r²SCAN": -0.39, "PBEsol": -0.28, "LDA": -0.17}, "e24_C_per_m2": {"r²SCAN+rVV10": 0.47, "r²SCAN": 0.44, "PBEsol": 0.5, "LDA": 0.54}, "d33f_pm_per_V": {"r²SCAN+rVV10": -3.85, "r²SCAN": -3.47, "PBEsol": -3.75, "LDA": -4.06}, "C11_C22_C33_GPa": {"r²SCAN+rVV10": [367, 358, 364], "r²SCAN": [346, 358, 366], "PBEsol": [348, 345, 351], "LDA": [383, 361, 363]}, "C23_C13_C12_GPa": {"r²SCAN+rVV10": [118, 113, 140], "r²SCAN": [117, 105, 131], "PBEsol": [116, 111, 136], "LDA": [124, 127, 154]}, "C44_C55_C66_GPa": {"r²SCAN+rVV10": [92, 82, 113], "r²SCAN": [90, 76, 107], "PBEsol": [85, 76, 105], "LDA": [90, 85, 115]}, "gap_eV": {"r²SCAN+rVV10": 4.08, "r²SCAN": 4.15, "PBEsol": 3.6, "LDA": 3.55, "HSE06": 5.19}, "lattice_constants_A": {"r²SCAN+rVV10": [5.258, 5.021, 5.094], "r²SCAN": [5.274, 5.036, 5.11], "PBEsol": [5.254, 5.023, 5.093], "LDA": [5.206, 4.981, 5.046]}, "what_explains_them_in_r²SCAN+rVV10": {"volume_per_cation_site_A3": 33.62, "density_g_per_cm3": 10.065, "by_element": {"Sr": {"coordination": 6.1, "bond_A": 2.447, "bader_charge_e": 1.59, "mean_born_charge_e": 2.65, "shift_against_O_pm_per_MV_per_cm": 0.69, "shift_against_O_pm_per_percent_of_strain": -2.16}, "Hf": {"coordination": 6.5, "bond_A": 2.124, "bader_charge_e": 2.72, "mean_born_charge_e": 5.14, "shift_against_O_pm_per_MV_per_cm": 0.77, "shift_against_O_pm_per_percent_of_strain": -1.0}, "O": {"coordination": 3.3, "bond_A": 2.127, "bader_charge_e": -1.37, "mean_born_charge_e": -2.57}}, "mean_stress_in_the_plane_GPa": 0.0, "anions'_mean_polar_shift_A": 0.279, "vacancies'_and_guest_anions'_sites": [{"what": "anion vacancy", "bonded_sites": ["Hf", "Hf", "Sr"], "nearest_dopant_A": 2.0, "nearest_vacancy_A": 6.9}, {"what": "anion vacancy", "bonded_sites": ["Hf", "Hf", "Sr"], "nearest_dopant_A": 2.0, "nearest_vacancy_A": 6.9}], "effective_polar_frequency_per_cm": 299, "ions'_part_of_the_permittivity_33": {"linear": 17.9, "between fields of ±1 MV/cm": 17.9}, "with_the_ions_clamped": {"e33_C_per_m2": 0.53, "C33_GPa": 426}, "ions'_part_of_e33_C_per_m2": {"linear": -1.92, "between strains of ±0.5%": -1.92}}}, "tetragonal (P4₂/nmc)": {"orientation": "It has its fourfold axis in the film's plane.", "mean_static_permittivity": {"r²SCAN+rVV10": 26.1, "r²SCAN": 27.1, "PBEsol": 28.4, "LDA": 26.7}, "static_permittivity_normal_to_the_film": {"r²SCAN+rVV10": 27.6, "r²SCAN": 29.0, "PBEsol": 30.1, "LDA": 27.9}, "static_permittivity's_principal_values": {"r²SCAN+rVV10": [22.8, 27.0, 28.6], "r²SCAN": [23.5, 28.6, 29.3], "PBEsol": [24.6, 29.5, 31.1], "LDA": [23.2, 27.7, 29.1]}, "mean_optical_permittivity": {"r²SCAN+rVV10": 4.62, "r²SCAN": 4.6, "PBEsol": 5.01, "LDA": 5.04}, "gap_eV": {"r²SCAN+rVV10": 4.66, "r²SCAN": 4.7, "PBEsol": 4.12, "LDA": 4.08, "HSE06": 5.81}, "lattice_constants_A": {"r²SCAN+rVV10": [5.258, 5.021, 5.096], "r²SCAN": [5.274, 5.036, 5.109], "PBEsol": [5.254, 5.023, 5.093], "LDA": [5.206, 4.981, 5.048]}, "share_of_Hf_and_Zr_with_eight_bonds_of_those_that_vacancies_allow": {"r²SCAN+rVV10": 0.36, "r²SCAN": 0.31, "PBEsol": 0.36, "LDA": 0.36}, "what_explains_them_in_r²SCAN+rVV10": {"angles_deg": [89.7, 88.6, 90.0], "volume_per_cation_site_A3": 33.63, "density_g_per_cm3": 10.064, "by_element": {"Sr": {"coordination": 7.3, "bond_A": 2.497, "bader_charge_e": 1.6, "mean_born_charge_e": 2.6, "shift_against_O_pm_per_MV_per_cm": 0.75}, "Hf": {"coordination": 6.5, "bond_A": 2.129, "bader_charge_e": 2.73, "mean_born_charge_e": 5.18, "shift_against_O_pm_per_MV_per_cm": 0.93}, "O": {"coordination": 3.3, "bond_A": 2.136, "bader_charge_e": -1.37, "mean_born_charge_e": -2.59}}, "mean_stress_in_the_plane_GPa": 0.3, "anions'_mean_tetragonal_shift_along_a_b_c_A": [0.19, 0.07, 0.07], "vacancies'_and_guest_anions'_sites": [{"what": "anion vacancy", "bonded_sites": ["Hf", "Hf", "Hf", "Sr"], "nearest_dopant_A": 2.1, "nearest_vacancy_A": 3.3}, {"what": "anion vacancy", "bonded_sites": ["Hf", "Hf", "Hf", "Sr"], "nearest_dopant_A": 2.1, "nearest_vacancy_A": 3.3}], "effective_polar_frequency_per_cm": 263, "ions'_part_of_the_permittivity_33": {"linear": 22.9, "between fields of ±1 MV/cm": 22.9}}}, "monoclinic (P2₁/c)": {"orientation": "It has its long axis (when stress-free) along the film's normal and its twofold axis in the film's plane.", "mean_static_permittivity": {"r²SCAN+rVV10": 18.0, "r²SCAN": 18.3, "PBEsol": 19.3, "LDA": 17.8}, "static_permittivity_normal_to_the_film": {"r²SCAN+rVV10": 15.5, "r²SCAN": 16.0, "PBEsol": 16.4, "LDA": 15.2}, "static_permittivity's_principal_values": {"r²SCAN+rVV10": [15.0, 18.4, 20.6], "r²SCAN": [15.5, 18.7, 20.6], "PBEsol": [15.8, 19.4, 22.8], "LDA": [14.9, 18.5, 20.0]}, "mean_optical_permittivity": {"r²SCAN+rVV10": 4.5, "r²SCAN": 4.46, "PBEsol": 4.86, "LDA": 4.9}, "gap_eV": {"r²SCAN+rVV10": 3.89, "r²SCAN": 3.98, "PBEsol": 3.45, "LDA": 3.35, "HSE06": 5.02}, "lattice_constants_A": {"r²SCAN+rVV10": [5.258, 5.021, 5.291], "r²SCAN": [5.274, 5.036, 5.321], "PBEsol": [5.254, 5.023, 5.301], "LDA": [5.206, 4.981, 5.242]}, "what_explains_them_in_r²SCAN+rVV10": {"angles_deg": [97.7, 90.0, 90.0], "volume_per_cation_site_A3": 34.61, "density_g_per_cm3": 9.779, "by_element": {"Sr": {"coordination": 5.8, "bond_A": 2.396, "bader_charge_e": 1.59, "mean_born_charge_e": 2.63, "shift_against_O_pm_per_MV_per_cm": 0.72}, "Hf": {"coordination": 6.5, "bond_A": 2.118, "bader_charge_e": 2.71, "mean_born_charge_e": 5.08, "shift_against_O_pm_per_MV_per_cm": 0.46}, "O": {"coordination": 3.3, "bond_A": 2.123, "bader_charge_e": -1.36, "mean_born_charge_e": -2.54}}, "mean_stress_in_the_plane_GPa": -0.9, "vacancies'_and_guest_anions'_sites": [{"what": "anion vacancy", "bonded_sites": ["Hf", "Hf", "Sr"], "nearest_dopant_A": 2.0, "nearest_vacancy_A": 2.9}, {"what": "anion vacancy", "bonded_sites": ["Hf", "Hf", "Sr"], "nearest_dopant_A": 2.1, "nearest_vacancy_A": 2.9}], "effective_polar_frequency_per_cm": 327, "ions'_part_of_the_permittivity_33": {"linear": 11.2, "between fields of ±1 MV/cm": 11.2}}}}, "r²SCAN+rVV10_structure_of_the_polar_phase": {"cell_A": [[10.515, 0.0, 0.0], [0.0, 10.043, 0.0], [-0.002, 0.005, 10.189]], "fractional_positions": {"Sr": "0.9997 0.0142 0.9989; 0.7499 0.5117 0.7533", "Hf": "0.9820 0.9885 0.5029; 0.0180 0.7547 0.7518; 0.0194 0.7551 0.2489; 0.9855 0.4824 0.9959; 0.9801 0.4923 0.5019; 0.0108 0.2601 0.7439; 0.0106 0.2681 0.2693; 0.7675 0.9831 0.7446; 0.7677 0.9940 0.2533; 0.7438 0.7677 0.0193; 0.7343 0.7609 0.4938; 0.7672 0.4906 0.2494; 0.7316 0.2543 0.0001; 0.7308 0.2568 0.5028; 0.4844 0.9861 0.9971; 0.4806 0.9911 0.4973; 0.4991 0.7645 0.7395; 0.5157 0.7572 0.2485; 0.4912 0.4902 0.0036; 0.4858 0.4855 0.5021; 0.5174 0.2533 0.7489; 0.5175 0.2562 0.2506; 0.2575 0.9886 0.7536; 0.2648 0.9874 0.2520; 0.2348 0.7532 0.9996; 0.2301 0.7565 0.4989; 0.2667 0.4883 0.7448; 0.2689 0.4893 0.2483; 0.2526 0.2633 0.9892; 0.2342 0.2552 0.4975", "O": "0.8552 0.8378 0.8683; 0.8813 0.8454 0.6233; 0.8695 0.8555 0.3766; 0.8785 0.8449 0.1348; 0.9514 0.5864 0.8257; 0.8209 0.5933 0.5412; 0.9378 0.5822 0.3092; 0.8125 0.5817 0.0545; 0.8815 0.3279 0.8864; 0.8820 0.3508 0.6212; 0.8653 0.3536 0.3785; 0.8867 0.3525 0.1321; 0.9315 0.0808 0.7769; 0.8079 0.0784 0.5538; 0.9383 0.0882 0.3121; 0.8052 0.0941 0.0818; 0.6133 0.8621 0.8762; 0.6265 0.8901 0.6258; 0.6134 0.8926 0.3753; 0.6317 0.8994 0.1277; 0.5769 0.6507 0.5828; 0.6852 0.6631 0.3117; 0.5729 0.6580 0.0706; 0.6084 0.3759 0.8838; 0.6209 0.3812 0.6196; 0.6190 0.3963 0.3738; 0.6359 0.3906 0.1276; 0.6765 0.1415 0.8270; 0.5657 0.1503 0.5735; 0.6798 0.1596 0.3230; 0.5551 0.1561 0.0727; 0.3645 0.8553 0.8729; 0.3751 0.8575 0.6219; 0.3660 0.8506 0.3736; 0.3878 0.8548 0.1216; 0.4613 0.5893 0.8224; 0.3256 0.5936 0.5736; 0.4340 0.5866 0.3184; 0.3195 0.5834 0.0695; 0.3707 0.3603 0.8694; 0.3806 0.3505 0.6228; 0.3672 0.3539 0.3731; 0.3871 0.3537 0.1235; 0.4229 0.0912 0.8256; 0.3128 0.0896 0.5735; 0.4299 0.0896 0.3224; 0.2986 0.0855 0.0694; 0.1240 0.8784 0.8700; 0.1297 0.8955 0.6233; 0.1161 0.8921 0.3772; 0.1437 0.8771 0.1333; 0.1973 0.6554 0.8175; 0.0713 0.6556 0.5730; 0.1861 0.6544 0.3243; 0.0743 0.6433 0.0761; 0.1265 0.3934 0.8748; 0.1351 0.3918 0.6255; 0.1191 0.3988 0.3762; 0.1314 0.3533 0.1216; 0.1679 0.1495 0.8384; 0.0648 0.1635 0.5573; 0.1802 0.1578 0.3151"}}, "notes_on_the_results": {"doubts": ["In every method the tetragonal cell has distorted with the cell's own period, and only 31 to 36% of the Hf and Zr that could have eight bonds keep them. That can halve its permittivity."]}, "run_times": ["one phase's search with PET-MAD, and its r²SCAN+rVV10 relaxations in our DFT code, 3 runs (94 atoms): 1,306 to 1,834 s each on 4 vCPUs (AMD EPYC).", "one phase's search with PET-MAD, and its r²SCAN+rVV10 relaxations in our DFT code, 3 runs (94 atoms): 2,087 to 3,249 s each on 8 vCPUs (AMD EPYC).", "one phase's r²SCAN+rVV10 relaxations in our DFT code as a clamped film, with starts and steps from PET-MAD, 3 runs (94 atoms): 150 to 436 s each on 8 vCPUs (AMD EPYC).", "r²SCAN+rVV10 relaxations and responses to fields and strains, for 3 phases, in our DFT code (94 atoms): 3,622 s on 16 vCPUs (AMD EPYC).", "the phases relaxed again in r²SCAN, in our DFT code, with steps from PET-MAD (94 atoms): 226 s on 8 vCPUs (AMD EPYC).", "r²SCAN relaxations and responses to fields and strains, for 3 phases, in our DFT code (94 atoms): 2,090 s on 16 vCPUs (AMD EPYC).", "the phases relaxed again in PBEsol, in our DFT code, with steps from PET-MAD (94 atoms): 209 s on 8 vCPUs (AMD EPYC).", "PBEsol relaxations and responses to fields and strains, for 3 phases, in our DFT code (94 atoms): 1,150 s on 16 vCPUs (AMD EPYC).", "the phases relaxed again in LDA, in our DFT code, with steps from PET-MAD (94 atoms): 201 s on 8 vCPUs (AMD EPYC).", "LDA relaxations and responses to fields and strains, for 3 phases, in our DFT code (94 atoms): 1,748 s on 16 vCPUs (Intel Xeon).", "HSE06 single points in our DFT code, with a search for lower electronic states (94 atoms): 31 s on one H100."]}